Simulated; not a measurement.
{"formula": "Sc2SbO", "space_group": "Pmmn", "property": "Bader charges", "method": {"name": "r²SCAN, with Bader's analysis of the density", "program": "our DFT code", "known_error": "In our tests on over 100 crystals, our DFT code's and VASP's mean charges of an element differed by 0.01 e in the median, and by about 0.3 e at most, in perchlorates, where our DFT code's match a calculation with all the electrons."}, "notes": ["Sites are numbered by element in the order of the structure's list, and are given only where an element's atoms differ by 0.05 e or more.", "A Bader charge is not an oxidation state: in a salt it's usually smaller, and in an alloy it also counts how the atoms share the space.", "Our own script averages the atoms' charges, and gives any maximum of the density on a bond between two like atoms of a non-metal or metalloid to those atoms.", "Electrons between the atoms, as in an electride, count as an atom's unless the density has a maximum there.", "The values leave out spin–orbit coupling."], "values": {"mean_charges_e": {"Sc": 1.65, "Sb": -1.81, "O": -1.5}, "charges_of_unlike_sites_e": {"Sc1": 1.6, "Sc2": 1.71}, "mean_basin_volumes_Å3": {"Sc": 11.0, "Sb": 38.0, "O": 12.1}}, "structure": {"origin_choice": 2, "cell": {"a": 4.137, "b": 4.201, "c": 8.295}, "sites": [["Sc", "2a", 0.25, 0.25, 0.1664], ["Sc", "2b", 0.25, 0.75, 0.4939], ["Sb", "2a", 0.25, 0.25, 0.8107], ["O", "2a", 0.25, 0.25, 0.4297]], "relaxed_in": "r²SCAN", "starting_structure": "a calculated one from the Alexandria database"}, "ground_state": {"method": "r²SCAN", "program": "our DFT code", "energy_above_hull_meV_per_atom": 45, "magnetic_order": "none"}, "run_times": {"this_property": ["Our DFT code, r²SCAN single point with Bader charges (8 atoms, 600 k-points): 21 s on 4 vCPUs (AMD EPYC)."]}}